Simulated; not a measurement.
{"formula": "Pd6ZnIn3", "space_group": "P2_1/m", "property": "electric field gradients and quadrupole couplings", "method": {"name": "r²SCAN", "program": "our DFT code", "known_error": "In our tests on 74 crystals, 83 quadrupole couplings of various elements lay typically 10% from the measured ones, and within 25% four times in five, though small ones can be far off."}, "notes": ["The gradients are for atoms at rest. Vzz is the tensor's principal value of largest size. A coupling is the size of eQVzz/h, for the isotope's tabulated quadrupole moment Q (Stone, IAEA, INDC(NDS)-0833, 2021). A site's number counts its element's sites in the structure's order.", "Spin–orbit coupling is left out, which can move the gradients at and beside In. In our tests it moved some heavy elements' by next to nothing, and Bi's in Bi₂Se₃ by over half."], "caution": "Some of these results are doubtful; see the notes after them.", "structure": {"cell": {"a": 7.561, "b": 4.634, "c": 9.953, "beta": 111.62}, "sites": [["Pd", "2e", 0.0354, 0.25, 0.422], ["Pd", "2e", 0.257, 0.25, 0.0099], ["Pd", "2e", 0.3438, 0.25, 0.321], ["Pd", "2e", 0.4359, 0.25, 0.6354], ["Pd", "2e", 0.643, 0.25, 0.1965], ["Pd", "2e", 0.8317, 0.25, 0.8221], ["Zn", "2e", 0.5466, 0.25, 0.9144], ["In", "2e", 0.1381, 0.25, 0.7167], ["In", "2e", 0.7137, 0.25, 0.5126], ["In", "2e", 0.9646, 0.25, 0.1175]], "relaxed_in": "r²SCAN", "starting_structure": "a calculated one from the Alexandria database"}, "values": {"sites": {"Pd1": {"Vzz_1e21_V_per_m2": -1.71, "asymmetry": 0.18, "isotope": "105Pd", "quadrupole_coupling_size_MHz": 27.3, "highest_NQR_line_MHz": 8.13}, "Pd2": {"Vzz_1e21_V_per_m2": -1.56, "asymmetry": 0.65, "isotope": "105Pd", "quadrupole_coupling_size_MHz": 25.0, "highest_NQR_line_MHz": 7.0}, "Pd3": {"Vzz_1e21_V_per_m2": 3.25, "asymmetry": 0.1, "isotope": "105Pd", "quadrupole_coupling_size_MHz": 51.8, "highest_NQR_line_MHz": 15.5}, "Pd4": {"Vzz_1e21_V_per_m2": 2.33, "asymmetry": 0.4, "isotope": "105Pd", "quadrupole_coupling_size_MHz": 37.2, "highest_NQR_line_MHz": 10.8}, "Pd5": {"Vzz_1e21_V_per_m2": -1.65, "asymmetry": 0.6, "isotope": "105Pd", "quadrupole_coupling_size_MHz": 26.4, "highest_NQR_line_MHz": 7.47}, "Pd6": {"Vzz_1e21_V_per_m2": 4.18, "asymmetry": 0.44, "isotope": "105Pd", "quadrupole_coupling_size_MHz": 66.7, "highest_NQR_line_MHz": 19.3}, "Zn": {"Vzz_1e21_V_per_m2": -1.55, "asymmetry": 0.65, "isotope": "67Zn", "quadrupole_coupling_size_MHz": 4.57, "highest_NQR_line_MHz": 1.28}, "In1": {"Vzz_1e21_V_per_m2": 4.54, "asymmetry": 0.92, "Vzz_axis": "at 32° to its shortest bond (to Pd)", "isotope": "115In", "quadrupole_coupling_size_MHz": 84.8, "highest_NQR_line_MHz": 13.1}, "In2": {"Vzz_1e21_V_per_m2": -2.07, "asymmetry": 0.4, "Vzz_axis": "along b", "isotope": "115In", "quadrupole_coupling_size_MHz": 38.6, "highest_NQR_line_MHz": 6.35}, "In3": {"Vzz_1e21_V_per_m2": 1.94, "asymmetry": 0.67, "Vzz_axis": "towards a neighbouring Pd", "isotope": "115In", "quadrupole_coupling_size_MHz": 36.2, "highest_NQR_line_MHz": 5.8}}}, "ground_state": {"method": "r²SCAN", "program": "our DFT code", "energy_above_hull_meV_per_atom": 46, "magnetic_order": "none"}, "notes_on_the_results": {"notes": ["At In3, a coarser mesh of k-points changes the gradient by 8%.", "By Löwdin's projections, In1's p orbital along the axis of Vzz holds 0.73 electrons, and the two across it 0.75 each on average; In2's p orbital along the axis of Vzz holds 0.72 electrons, and the two across it 0.70 each on average; In3's p orbital along the axis of Vzz holds 0.72 electrons, and the two across it 0.76 each on average. These counts move charge from anions to cations, so they compare only between sites with like neighbours, and to about 0.03 electron. In our tests an imbalance of under 0.2 electron followed the gradient poorly.", "The gradient at Pd1, Pd2, Pd3, Pd4, Pd5 and Pd6 is what is left of large parts that cancel. In our repeats of gradients over 0.3 × 10²¹ V/m² that passed our other checks, our DFT code's and VASP's sizes differed by over a quarter at 3 of 36 sites of Pd and 12 of 55 of Pt.", "At Pd1, Pd2, Pd3, Pd4, Pd5, Pd6 and Zn, a coarser mesh of k-points may change the gradient by up to a quarter, or by 0.04 × 10²¹ V/m² where it is small.", "Where the asymmetry is near 1, Vzz's sign and axis say little."]}, "run_times": {"this_property": ["Our DFT code, r²SCAN single point with electric field gradients, 2 runs (20 atoms): 58 s (270 k-points) and 1.8 min (588 k-points) on 16 vCPUs (Intel Xeon).", "Our DFT code, r²SCAN single point (20 atoms, 288 k-points): 82 s on 16 vCPUs (Intel Xeon).", "Together these used 66 vCPU-minutes."]}}